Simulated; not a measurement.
{"formula": "Ba3Al(BO3)3", "space_group": "R-3", "property": "point defect", "of": {"defect": "Be on B's site"}, "method": {"name": "r²SCAN supercell at one k-point, searched from several starting structures in PBEsol, corrected for its size, and set against HSE06's band edges", "program": "VASP 6.6.1, with our DFT code for the band edges and the permittivity, and pydefect 0.10.1 for the correction", "known_error": "Twenty-four acceptors' levels were 0.26 eV from measured ones on average, and mostly too deep; formation energies were 0.5 eV off for Schottky and Frenkel pairs, nearly all in halides, and a like calculation of neutral oxygen vacancies was 0.8 eV off."}, "notes": ["Charges from +1 to −1 were calculated, in a supercell of 128 atoms whose images lie 12.6 Å apart. There, at one mean-value k-point, away from Γ, VASP relaxed nine defect structures with PBEsol, and then, with r²SCAN, the best at each charge that the defect held. A relaxation stops, often at its first step in the second functional, once it is predicted to gain under 4 meV more in the first or 8 meV in the second, and that gain is counted. One that runs out of steps may have up to 50 meV left. The size correction (after Kumagai and Oba) uses a static permittivity of 10.1 to 10.5 by axis.", "The remaining notes are on the crystal's structure and ground state.", "The gap in r²SCAN is typically 20 to 30% too narrow, by our tests."], "caution": "Some of these results are doubtful; see the notes after them.", "values": {"host_band_gap_eV": 6.34, "stable_charges": [1, 0, -1], "transition_levels": [{"charges": "+1/0", "above_valence_band_eV": 1.22, "below_conduction_band_eV": 5.12}, {"charges": "0/-1", "above_valence_band_eV": 1.41, "below_conduction_band_eV": 4.93}], "formation_energy_with_fermi_level_at_valence_band_top_eV": {"+1": 1.0, "0": 2.22, "-1": 3.63}, "formation_energy_with_fermi_level_in_mid_gap_eV": 0.46, "growth_for_these_energies": {"favours_the_defect": "most", "chemical_potentials_from_elements_at_0_K_eV": {"Be": -4.98, "B": -5.27}, "in_equilibrium_with": ["O₂ gas at 1000 K and 1 bar", "solid Ba₃(BO₃)₂ from our own calculations", "solid BaB₂O₄ from our own calculations", "solid BaBe₂(BO₃)₂ from the Materials Project"]}, "unpaired_electrons": {"+1": 0, "0": 1, "-1": 0}, "capture_of_a_carrier": {"charge_before": 0, "captures": "electron", "zero_phonon_line_eV": 4.93, "relaxation_energy_eV": 1.38, "mean_phonon_energy_meV": 67, "huang_rhys_factor": 20.5, "classical_barrier_to_nonradiative_capture_eV": 2.3, "emission_peak_if_radiative_eV": 3.56, "emission_width_at_300_K_eV": 0.77}}, "structure": {"cell": {"a": 12.593, "c": 9.005}, "sites": [["Ba", "18f", 0.0377, 0.4717, 0.3012], ["Al", "3a", 0, 0, 0], ["Al", "3b", 0, 0, 0.5], ["B", "18f", 0.051, 0.173, 0.2333], ["O", "18f", 0.0153, 0.2562, 0.1935], ["O", "18f", 0.0268, 0.8914, 0.1315], ["O", "18f", 0.044, 0.1422, 0.3821]], "relaxed_in": "r²SCAN", "starting_structure": "a guess, made by putting other elements into another crystal's structure, and relaxing or resizing it with learned potentials"}, "ground_state": {"method": "r²SCAN", "program": "our DFT code", "energy_above_hull_meV_per_atom": 2, "magnetic_order": "none"}, "notes_on_the_results": {"notes": ["Aligned by the mean electrostatic potential, HSE06's valence-band top lies 0.86 eV below r²SCAN's, and its conduction-band bottom 0.23 eV above r²SCAN's, whose gap is 5.25 eV with the supercell's settings. Unless it is said below, a deep level stays put while those edges move, so its depth changes by that edge's shift.", "At a charge of −1, it has 3 O at 1.55 Å, where B had 3 O at 1.38 Å. At a charge of 0, with one unpaired electron and 87% of the atoms' spin on two O, it has 4 O at 1.55 to 1.82 Å, where B had 3 O at 1.38 Å, and lies 0.5 Å off the site. At a charge of +1, it has 4 O at 1.51 to 1.67 Å, where B had 3 O at 1.38 Å, and lies 0.7 Å off the site, and one O atom has moved 0.9 Å off its site, and two O have formed a bond of 1.52 Å.", "These energies put the crystal 2 meV per atom above its competing phases of other formulas, which is within the functional's error, so it is taken as level with them, which narrows the chemical potentials' range or fixes them.", "At a charge of 0 the defect can capture an electron from the conduction-band bottom, which frees 4.93 eV. The atoms then move, by 3.2 amu^½ Å in mass-weighted distance, and give 1.38 eV to phonons, so the emission peaks at 3.56 eV. Of that relaxation, 0.36 eV is the correction for the cell's size, mostly for the ions' polarisation beyond it. The motion and its forces are only those within the cell. By the forces that set off that motion, the phonons' mean energy is 67 meV, and so the Huang–Rhys factor is 21. That makes the band 0.72 eV wide at half its height in the cold, and 0.77 eV at 300 K. The two states' parabolas cross 2.3 eV up, which is the classical barrier to capture without light. Any error in HSE06's gap passes into these energies. Stiff modes rule the phonons' mean energy, so the Huang–Rhys factor is a lower bound. The electron is taken from its band's edge, though by this method it first traps itself in this crystal, by 0.78 eV, which would lower the zero-phonon line by as much. In our tests in GaN, this method's emission peaks were 0.15 to 0.9 eV too low.", "O₂ is taken as no richer than at 1000 K and 1 bar, and all else is at 0 K. With the Fermi level less than 2.71 eV below the conduction-band bottom its energy is below zero, so it would form until it had pushed the Fermi level back.", "The charge 0 is stable by only 0.09 eV, which is within this method's error, so it may not be stable at all. This Be has no valence electron left to give once the defect's charge is −1, so at +1 the further holes are on the host's atoms. Only the nearest neighbours are listed, so longer bonds may be left out. HSE06 often makes so wide a gap too narrow, by a few tenths of an eV or, in the widest, by over 2 eV, so levels may lie further from one edge or both than is given, and one just inside the true gap may be missed. The edges' error also passes into the formation energies of charged states, and of those with a shallow or localised carrier."]}, "run_times": {"this_property": ["Our DFT code, r²SCAN single point (32 atoms, 3×3×3 k-mesh): 16 s on 4 vCPUs (AMD EPYC).", "Our DFT code, HSE06 single point with band energies (32 atoms, 3×3×3 k-mesh, bands at 1 k-point): 84 s on 16 vCPUs (AMD EPYC).", "Our DFT code, r²SCAN single point with band energies (32 atoms, 54 k-points, bands at 4 k-points): 10 s on 16 vCPUs (AMD EPYC).", "Our DFT code, r²SCAN DFPT Γ-point phonons, permittivity and Born charges with their ground state (32 atoms, 3×3×3 k-mesh, further k-points of its own for the field's response): 43 s on 16 vCPUs (AMD EPYC).", "pydefect, finite-size charge corrections, 10 runs: 2 to 3 s each on 4 vCPUs, summing to 27 s.", "Its runs, timed or not, include those on the perfect crystal, and any on an element, but not those behind its hull of competing phases."]}}